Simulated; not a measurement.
{"material": "amorphous Ge₃₁Sb₁₁S₅₈", "family": "selector and phase-change alloys", "design": {"base": "S", "second": "Sb", "second_percent": 11, "third": "Ge", "third_percent": 31, "fourth": null, "fourth_percent": 0}, "nominal_atomic_percent": {"Ge": 31.0, "S": 58.0, "Sb": 11.0}, "method": "One cell of this glass, which learned potentials quenched from the melt and DFT then relaxed. One cell's values scatter about the glass's. The melts were cooled under a load, which was chosen to bring six trial glasses near their measured densities. So fast a quench leaves more disorder than a real glass has, and the composition may really crystallise or unmix. VASP then calculated the cells in r²SCAN+rVV10 at one k-point, without spin. A cell counts as relaxed if no force is over 0.15 eV/Å. A learned potential proposes how the ions follow a strain or a field, and directions in which it slides are pinned. That can leave one cell's modulus a fifth too high. The moduli are Voigt's averages, an upper bound. Neighbours are counted within 0.4 Å of the sum of their covalent radii but not across four-membered rings, and their means are over the atoms. The mean bond length averages each kind of bond's median. The formation energy is from the elements' crystals and molecules, whose runs had their own cutoff and k-meshes, with no correction. The electrons' responses are plain r²SCAN's. The spectrum is of independent electrons on a finer mesh, with the empty bands raised by HSE06's shift. Tauc's line is fitted where α is 100,000 to 400,000 per cm. The index is at 1550 nm, from that spectrum alone. The index leaves out the defects' absorption, below the Tauc gap or under 0.25 eV in r²SCAN. A nearly gapless cell's index can be a fifth from the others'.", "check_against_measurements": {"summary": "Against measurements on chalcogenide films and glasses, this method's mean error, and its root-mean-square error in a change, were: density 3% low and 4% (32 cases, and 1 with no value); Young's modulus 14% low and 20% (32 cases); index 7% high and 11% (18 cases); dielectric constant κ 4% high and 24% (8 cases, and 2 with no value); Tauc gap 22% low and 29% (27 cases). Over amorphous materials of all sorts, they were 1% high and 2% for 50 bond lengths, and 1% high and 13% for 53 coordination numbers. Between like materials the Tauc gap did no better than predicting no change. There were too few cases to judge dielectric constant κ. No formation energy or thermal conductivity was compared.", "properties": {"density": {"bar": "met", "least_change_taken_as_resolved": "10%"}, "Young's modulus": {"bar": "missed, with an error in a change of 20%, against a bar of 13% and 44% for predicting no change", "least_change_taken_as_resolved": "22%"}, "refractive index": {"bar": "missed, with an error in a change of 11%, against a bar of 3.5% and 22% for predicting no change", "least_change_taken_as_resolved": "13%"}, "mean bond length": {"bar": "missed, with an error in a change of 2.7% among films, against a bar of 2% and 22% for predicting no change", "least_change_taken_as_resolved": "4%"}, "mean coordination number": {"bar": "missed, with an error in a change of 13% (15% among films), against a bar of 10% and 69% for predicting no change", "least_change_taken_as_resolved": "17%"}}, "failed": {"Tauc gap, between like materials": "an error in a change of 29%, against a bar of 9% and 24% for predicting no change"}}, "atoms_in_the_cell": {"Ge": 32, "S": 60, "Sb": 12}, "density_g_per_cm3": 3.56, "youngs_modulus_gpa": 30.093, "mean_coordination": 2.731, "mean_bond_length_angstrom": 2.342, "formation_energy_ev_per_atom": -0.216, "static_dielectric_constant": 13.905, "refractive_index": 2.685, "tauc_gap_ev": 1.524, "bulk_modulus_gpa": 21.866, "shear_modulus_gpa": 11.842, "electronic_dielectric_constant": 7.402, "hse06_gap_between_levels_at_gamma_ev": 1.099, "failures": [], "structure_from_the_learned_potential": {"cubic_cell_side_angstrom": 13.827, "positions_angstrom": {"Ge": [[4.258, 9.682, 3.02], [2.067, 11.163, 2.697], [8.962, 10.208, 10.012], [8.699, 7.08, 12.747], [11.988, 0.596, 12.599], [12.078, 4.344, 2.058], [12.069, 9.53, 3.465], [4.049, 1.994, 4.454], [0.346, 5.529, 7.769], [11.667, 5.137, 12.87], [10.155, 1.317, 1.854], [2.845, 4.352, 2.574], [0.904, 5.97, 0.565], [6.155, 7.692, 13.546], [7.693, 2.612, 3.9], [5.971, 5.542, 10.589], [9.727, 12.61, 2.103], [11.01, 11.352, 12.969], [1.776, 9.53, 9.784], [11.043, 4.85, 9.389], [8.099, 3.149, 9.661], [5.408, 2.147, 11.549], [5.394, 7.468, 3.433], [1.902, 8.881, 13.036], [1.749, 2.459, 7.036], [3.281, 7.079, 7.046], [4.093, 5.562, 4.425], [13.448, 9.505, 0.192], [0.387, 0.877, 9.92], [2.383, 10.534, 5.669], [7.854, 9.761, 2.841], [0.903, 0.154, 6.689]], "S": [[13.25, 4.855, 9.695], [9.675, 5.458, 0.327], [4.546, 13.72, 4.792], [5.499, 6.921, 7.028], [1.54, 7.767, 11.075], [0.162, 13.621, 4.653], [3.754, 3.209, 6.347], [10.417, 6.216, 11.102], [6.231, 6.413, 1.627], [11.062, 12.978, 11.261], [2.301, 2.213, 3.14], [10.323, 5.663, 7.499], [0.179, 3.859, 6.261], [8.909, 11.95, 0.201], [13.698, 10.479, 9.207], [13.499, 7.456, 6.951], [1.366, 4.266, 13.05], [6.786, 5.48, 12.652], [2.465, 5.625, 8.495], [9.884, 11.469, 8.384], [13.032, 0.14, 8.153], [4.506, 2.016, 13.559], [8.226, 2.417, 1.762], [13.147, 2.106, 11.426], [13.272, 13.563, 0.382], [7.272, 2.037, 7.921], [3.494, 10.817, 10.435], [7.626, 2.338, 11.674], [10.397, 9.573, 11.544], [4.51, 3.851, 10.367], [11.489, 6.07, 3.51], [9.45, 8.777, 1.601], [8.631, 11.622, 3.836], [11.552, 2.307, 3.309], [11.887, 11.871, 2.643], [0.461, 9.358, 2.432], [8.203, 0.732, 4.929], [7.624, 5.251, 9.166], [5.032, 7.558, 10.484], [5.592, 3.11, 3.331], [1.258, 13.022, 11.047], [4.988, 0.169, 10.56], [2.881, 9.187, 7.77], [7.125, 11.069, 10.908], [12.529, 10.516, 5.764], [8.342, 4.417, 5.004], [10.545, 1.975, 13.562], [2.75, 12.096, 0.445], [2.41, 12.406, 7.391], [6.255, 12.274, 7.618], [1.984, 2.299, 9.258], [2.361, 6.987, 5.075], [10.3, 2.753, 9.707], [4.597, 10.414, 5.181], [12.889, 7.097, 0.027], [6.029, 10.403, 1.726], [7.34, 8.284, 4.451], [0.679, 5.221, 2.653], [2.718, 7.273, 0.6], [8.382, 8.327, 8.911]], "Sb": [[5.908, 8.871, 8.56], [3.75, 4.422, 13.801], [7.22, 13.276, 9.684], [12.353, 8.388, 8.996], [1.606, 0.309, 13.227], [9.466, 1.316, 6.967], [4.521, 0.09, 7.253], [11.733, 12.714, 5.011], [10.416, 9.434, 7.056], [4.068, 10.417, 12.757], [9.187, 6.496, 2.66], [10.63, 3.813, 5.755]]}}, "structure_relaxed_by_dft": {"cubic_cell_side_angstrom": 13.861, "positions_angstrom": {"Ge": [[4.237, 9.967, 3.016], [1.981, 11.403, 3.07], [8.984, 10.182, 9.91], [8.409, 6.786, 12.685], [11.845, 0.686, 12.472], [12.037, 4.389, 2.012], [12.188, 9.601, 3.55], [3.981, 1.981, 4.458], [0.344, 5.504, 7.827], [11.67, 5.218, 12.922], [10.255, 1.292, 1.761], [2.85, 4.458, 2.562], [0.803, 6.1, 0.58], [6.241, 9.246, 13.581], [7.674, 2.485, 3.922], [6.068, 5.4, 10.724], [10.104, 12.596, 1.971], [11.564, 11.349, 12.503], [1.922, 9.463, 9.863], [11.074, 4.801, 9.439], [8.13, 3.058, 9.689], [5.337, 2.044, 11.454], [5.245, 7.689, 3.076], [1.84, 9.072, 13.193], [1.776, 2.43, 7.156], [3.297, 6.999, 7.073], [4.318, 5.643, 4.374], [13.436, 9.627, 0.46], [0.519, 0.827, 10.141], [2.305, 10.536, 5.731], [7.969, 9.837, 2.692], [0.953, 0.14, 6.874]], "S": [[13.283, 4.852, 9.762], [9.667, 5.359, 0.328], [4.354, 13.703, 4.794], [5.513, 6.804, 7.12], [1.523, 7.827, 11.281], [0.174, 13.672, 4.842], [3.754, 3.173, 6.381], [10.428, 6.193, 11.096], [5.995, 7.24, 1.012], [11.055, 13.13, 11.005], [2.248, 2.308, 3.13], [10.375, 5.591, 7.508], [0.158, 3.79, 6.368], [9.561, 11.749, 0.052], [13.861, 10.461, 9.311], [13.53, 7.425, 7.008], [1.265, 4.453, 13.025], [6.939, 5.001, 12.685], [2.443, 5.621, 8.599], [9.849, 11.389, 8.198], [13.17, 0.058, 8.39], [4.287, 2.045, 13.419], [8.245, 2.255, 1.792], [13.229, 2.15, 11.514], [12.886, 13.532, 0.293], [7.299, 2.017, 7.89], [3.736, 10.613, 10.405], [7.589, 2.026, 11.591], [10.567, 9.541, 11.3], [4.6, 3.773, 10.224], [11.279, 6.046, 3.514], [9.473, 8.728, 1.459], [8.875, 11.667, 3.66], [11.674, 2.277, 3.198], [12.188, 12.009, 2.819], [0.553, 9.416, 2.708], [8.18, 0.617, 4.99], [7.7, 5.174, 9.234], [5.224, 7.455, 10.739], [5.578, 2.906, 3.222], [1.464, 13.134, 11.428], [4.966, 0.039, 10.494], [2.936, 9.108, 7.823], [7.245, 11.104, 10.924], [12.614, 10.477, 5.898], [8.302, 4.328, 5.001], [10.419, 2.045, 13.487], [2.372, 12.366, 0.973], [2.449, 12.412, 7.506], [6.206, 12.176, 7.596], [2.07, 2.266, 9.378], [2.437, 6.908, 5.077], [10.35, 2.677, 9.731], [4.541, 10.403, 5.252], [12.812, 7.242, 0.089], [6.165, 10.764, 1.644], [7.223, 8.429, 4.242], [0.604, 5.236, 2.643], [2.616, 7.386, 0.69], [8.399, 8.275, 8.874]], "Sb": [[5.841, 8.743, 8.682], [3.665, 4.524, 13.711], [7.227, 13.258, 9.617], [12.475, 8.382, 9.182], [1.326, 0.444, 13.659], [9.481, 1.271, 6.983], [4.539, 0.022, 7.28], [11.811, 12.687, 5.195], [10.538, 9.26, 7.113], [3.899, 10.765, 12.862], [9.038, 6.502, 2.521], [10.601, 3.79, 5.738]]}}, "run_times": ["melt and quench on a learned NEP in LAMMPS, and an anneal on PET-MAD-S 1.6, 6 runs (96 to 104 atoms): 959 to 1,275 s each on 4 vCPUs (AMD EPYC).", "r²SCAN+rVV10 relaxation in VASP, 6 runs (96 to 104 atoms): 670 to 1,563 s each on 16 vCPUs (AMD EPYC, Intel Xeon).", "r²SCAN response to a field in VASP, 4 runs (96 to 104 atoms): 1,058 to 2,981 s each on 16 vCPUs (AMD EPYC, Intel Xeon).", "r²SCAN+rVV10 force constants in VASP, 3 runs (96 to 104 atoms): 518 to 879 s each on 16 vCPUs (AMD EPYC, Intel Xeon).", "r²SCAN+rVV10 elastic constants in VASP, 6 runs (96 to 104 atoms): 636 to 1,156 s each on 16 vCPUs (AMD EPYC, Intel Xeon).", "HSE06 levels in VASP, 4 runs (96 to 104 atoms): 107 to 176 s each on 16 vCPUs (AMD EPYC, Intel Xeon).", "r²SCAN optical spectrum in VASP, 4 runs (96 to 104 atoms): 439 to 710 s each on 16 vCPUs (AMD EPYC, Intel Xeon).", "r²SCAN+rVV10 force constants in VASP, with no result: 514 s on 16 vCPUs (AMD EPYC)."]}